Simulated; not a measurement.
{"formula": "Nb12AuSn3", "space_group": "Pmmm", "property": "plasma frequency and Fermi velocity", "method": {"name": "r²SCAN", "program": "The DFT code and BoltzTraP2 26.3.1", "known_error": "In our tests on 28 metals, its plasma frequencies missed the measured ones by 13% in the median and were mostly too high, most of all in the magnets Fe and FeSn, at 1.7 and 2.6 times the measured."}, "notes": ["BoltzTraP2 interpolated the bands from 2197 irreducible k-points. The sums over the Fermi surface are at 300 K, without spin–orbit coupling. The plasma frequency is Drude's, unscreened. All electrons are taken to have one mean free path λ, which isn't calculated. Correlations that make electrons heavier are left out.", "These are the figures of the magnetic order that is given, and can change much with that order."], "caution": "The crystal's structure or ground state is in some doubt; see the notes after the results.", "structure": {"cell": {"a": 5.264, "b": 5.293, "c": 10.573}, "sites": [["Nb", "2m", 0, 0.2554, 0], ["Nb", "2n", 0, 0.2445, 0.5], ["Nb", "2s", 0.5, 0, 0.1186], ["Nb", "2s", 0.5, 0, 0.3708], ["Nb", "4x", 0.2491, 0.5, 0.2469], ["Au", "1f", 0.5, 0.5, 0], ["Sn", "1h", 0.5, 0.5, 0.5], ["Sn", "2q", 0, 0, 0.2503]], "relaxed_in": "r²SCAN", "starting_structure": "a calculated one from the Alexandria database"}, "values": {"plasma_frequency_eV": 2.32, "rms_fermi_velocity_1e5_m_per_s": 1.72, "resistivity_times_mean_free_path_1e-16_ohm_m2": 17.4, "lowest_plasma_frequency_eV": 1.96, "highest_plasma_frequency_eV": 2.58, "resistivity_times_mean_free_path_along_best_axis_1e-16_ohm_m2": 15.0, "resistivity_times_mean_free_path_along_worst_axis_1e-16_ohm_m2": 22.7, "spin_polarisation_of_current_percent": -2}, "ground_state": {"method": "r²SCAN", "program": "dft", "energy_above_hull_meV_per_atom": 12, "magnetic_order": "ferromagnetic", "kind_of_order_is_decided_in_this_method": false}, "notes_on_the_results": {"notes": ["The plasma frequency is 2.58 eV along a, 2.39 along b and 1.96 along c, with a root mean square of 2.32.", "The resistivity times λ is 15.0 × 10⁻¹⁶ Ω m² along a, 16.2 along b and 22.7 along c, with a harmonic mean of 17.4.", "The mean plasma frequency is 1.63 eV for the majority spin and 1.66 eV for the minority spin, which add in squares. In these sums the two spins have 0.65 and 0.64 states per eV and atom, with root-mean-square velocities of 1.70 and 1.75 × 10⁵ m/s. With one relaxation time, the current's spin polarisation is 2%, in favour of the minority spin.", "The remaining notes are on the crystal's structure and ground state.", "The magnetic order is undecided, since the lowest states are too close to rank with confidence. DFT often gives a metal weak moments that the real one lacks, so this one's may not be real."]}, "run_times": {"this_property": ["r²SCAN single point with band energies, 14 runs (16 atoms, 294 k-points, spin-polarised): from 43 s (bands at 132 k-points) to 3.0 min (bands at 320 k-points) on 16 vCPUs, summing to 18 min.", "BoltzTraP2, band interpolation and Boltzmann transport, 5 runs (16 atoms): from 6 s (26 bands, 60 irreducible k-points) to 36 s (28 bands, 2,197 irreducible k-points) on 4 vCPUs (Intel Xeon), summing to 68 s.", "Together these used 4.8 vCPU-hours."]}}